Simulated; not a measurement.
{"formula": "Ba2Ce(CO3)3F", "space_group": "P2_1/m", "property": "Bader charges", "method": {"name": "r²SCAN+U (U = 1 eV on Ce), with Bader's analysis of the density", "program": "our DFT code", "known_error": "In our tests on over 100 crystals, our DFT code's and VASP's mean charges of an element differed by 0.01 e in the median, and by about 0.3 e at most, in perchlorates, where our DFT code's match a calculation with all the electrons."}, "notes": ["A Bader charge is not an oxidation state: in a salt it's usually smaller, and in an alloy it also counts how the atoms share the space.", "Our own script averages the atoms' charges, and gives any maximum of the density on a bond between two like atoms of a non-metal or metalloid to those atoms.", "The remaining notes are on the crystal's structure and ground state.", "In our tests on UO₂, CeO₂ and CeF₃, the gap in r²SCAN+U was about 1 to 3 eV too narrow (against the measured gaps in Chen and Kaltsoyannis, J. Phys. Chem. C 126, 11426, 2022; Lukens et al., Chemical Science, 2023; and Itoh et al., Journal of Luminescence, 2009).", "r²SCAN+U can choose the wrong magnetic order, or give one to a crystal that really has none."], "caution": "The crystal's structure or ground state is in some doubt; see the notes after the results.", "values": {"mean_charges_e": {"Ba": 1.7, "Ce": 2.3, "C": 2.35, "O": -1.32, "F": -0.83}, "mean_basin_volumes_Å3": {"Ba": 23.4, "Ce": 16.9, "C": 3.2, "O": 14.2, "F": 14.7}}, "structure": {"cell": {"a": 6.635, "b": 5.103, "c": 13.108, "beta": 102.78}, "sites": [["Ba", "2e", 0.2152, 0.25, 0.4254], ["Ba", "2e", 0.2747, 0.25, 0.0841], ["Ce", "2e", 0.2267, 0.25, 0.7391], ["C", "2e", 0.6679, 0.25, 0.3709], ["C", "2e", 0.7463, 0.25, 0.0729], ["C", "2e", 0.7861, 0.25, 0.7735], ["O", "2e", 0.6103, 0.25, 0.7984], ["O", "2e", 0.8082, 0.25, 0.3159], ["O", "2e", 0.8658, 0.25, 0.0092], ["O", "4f", 0.1206, 0.5336, 0.237], ["O", "4f", 0.3212, 0.5315, 0.8976], ["O", "4f", 0.4017, 0.5302, 0.6049], ["F", "2e", 0.983, 0.25, 0.5718]], "relaxed_in": "r²SCAN+U (U = 1 eV on Ce)", "starting_structure": "a measured one from the Crystallography Open Database"}, "ground_state": {"method": "r²SCAN+U", "program": "our DFT code", "energy_above_hull_meV_per_atom": 0, "magnetic_order": "ferromagnetic", "kind_of_order_is_decided_in_this_method": false}, "notes_on_the_results": {"notes": ["The remaining notes are on the crystal's structure and ground state.", "The magnetic order is undecided, since the lowest states are too close to rank with confidence."]}, "run_times": {"this_property": ["Our DFT code, r²SCAN+U single point with Bader charges (32 atoms, 100 k-points, spin-polarised): 2.5 min on 16 vCPUs (AMD EPYC)."]}}